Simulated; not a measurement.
{"formula": "Sr2IrSi", "space_group": "R3m", "property": "orbital make-up of the electronic states", "method": {"name": "r²SCAN+rVV10, with Löwdin's projections of the states", "program": "our DFT code", "known_error": "In our tests on 61 crystals, our DFT code and VASP agreed within 0.05 eV on a centre and 1 point on a share nine times in ten, but another choice of orbitals often changes a share by 10 to 60% of itself, and typically moves a centre by 0.1 eV, or by 0.3 for an early metal's d and 0.7 for a metal's p."}, "notes": ["Our DFT code projects the states on free atoms' orbitals, made orthogonal by Löwdin's method, and our own script averages over energy, so counts and shares are approximate.", "A shell's centre is the mean energy of the middle 80% of its filled states, over all its element's atoms, and its marks are the means around their 10% and 90% points. Its count includes its share of the bonds, so a formally empty shell has one too.", "Energies are from the Fermi level, and states are counted down to −12 eV, or −17 for Si 3p. A shell may have gaps between its marks, so its centre is a mean and needn't be a level. Weight in a distant band can pull a mark far out, and the centre too.", "Densities of states are of both spins, and are converged to about 5%, except beside narrow peaks and in dips. Those at the Fermi level are averaged over about 0.1 eV, so beside a steep edge they take in its tail.", "The rest of the states lies in shells that aren't named, such as most elements' outer s, or in no orbital, as between the atoms. Most metals' empty p shells aren't projected on, so their neighbours' counts and shares take in part of that weight.", "The empty d shell of Sr is projected on for the shares, and not for the counts.", "The d shell of Sr is wide enough to take in part of the neighbours' states, so its weight at the Fermi level can be too high.", "These states are calculated without spin–orbit coupling, which would split Ir 5d."], "structure": {"cell": {"a": 4.142, "c": 25.045}, "sites": [["Sr", "3a", 0, 0, 0], ["Sr", "3a", 0, 0, 0.1723], ["Ir", "3a", 0, 0, 0.4194], ["Si", "3a", 0, 0, 0.7529]], "relaxed_in": "r²SCAN+rVV10", "starting_structure": "a calculated one from the Alexandria database"}, "values": {"filled_shells": {"Ir 5d": {"electrons_per_atom": 8.4, "centre_eV": -2.84, "lower_mark_eV": -4.5, "upper_mark_eV": -1.3}, "Si 3p": {"electrons_per_atom": 3.2, "centre_eV": -3.3, "lower_mark_eV": -4.9, "upper_mark_eV": -0.4}}, "states_at_the_fermi_level_per_eV_per_atom": 0.81, "mean_states_per_eV_per_atom_in_ranges_from_the_fermi_level": {"−1.5 to 0 eV": 0.55, "−0.3 to 0 eV": 0.84, "0 to 0.3 eV": 0.63, "0 to 1.5 eV": 0.76}, "shares_at_the_fermi_level_percent": {"Sr 4d": 39, "Si 3p": 23, "Ir 5d": 19, "the rest": 19}, "states_at_the_fermi_level_per_eV_per_atom_of_its_element": {"Sr 4d": 0.63, "Ir 5d": 0.63, "Si 3p": 0.74}}, "ground_state": {"method": "r²SCAN+rVV10", "program": "our DFT code", "energy_above_hull_meV_per_atom": 17, "magnetic_order": "none"}, "notes_on_the_results": {"notes": ["Within 1.5 eV of the Fermi level the density of states, per eV and atom and averaged over about 0.1 eV, is highest (1.13) at the upper end of that range. Within 1.5 eV of the Fermi level it is lowest (0.13) at −1.25 eV."]}, "run_times": {"this_property": ["Our DFT code, r²SCAN+rVV10 single point with density of states, 2 runs (4 atoms, 10×10×10 k-mesh, 19×19×19 k-mesh for the density of states): 28 s each on 16 vCPUs (AMD EPYC).", "Of these, the runs added for the analysis of the shells (methods run: r²SCAN+rVV10) used 7.5 vCPU-minutes.", "Of these, the runs added for the analysis of the Fermi level (methods run: r²SCAN+rVV10) used 7.5 vCPU-minutes.", "A calculation may also rest on runs that weren't added for it."]}}